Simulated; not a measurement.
{"formula": "Cr5Ge3B", "space_group": "P6_3/mcm", "property": "magnetocrystalline anisotropy and orbital moments", "method": {"name": "r²SCAN with spin–orbit coupling, in the projected form, by second variation, summed by tetrahedra, without the spins' canting", "program": "dft", "known_error": "On 20 ferromagnetic metals in our tests, given their measured structures and orders, it had the measured easy direction for 16 and the anisotropy constant within a factor of two for 10, but another order can reverse its sign. r²SCAN has no unique form for spins that can tilt. On 60 random magnets with small cells, in the DFT code but with smearing, older PAW data and coarser k-meshes, the spin–orbit part in its multicollinear form, which we trust less, differed from the projected form's by a median of 21%, and had the other sign for 6."}, "notes": ["The anisotropy field is 2K/M, the magnetic hardness is √(K/μ₀M²), and the bound on the energy product is for a coercivity as large as that field.", "The anisotropy is for 0 K, and includes the dipolar energy. We haven't tested the orbital moments against measurements.", "An element's sites are numbered as they come in the structure.", "The remaining notes are on the crystal's structure and ground state.", "r²SCAN puts the magnetic metals Cr, Fe and Co too low in energy beside many of their compounds, so one that has been made can seem unstable, most of all where that element is among its competing phases.", "r²SCAN can give a metal moments that are too large, or that the real one lacks, and can choose the wrong order."], "values": {"anisotropy_constant_MJ_per_m3": 0.22, "anisotropy_energy_meV_per_magnetic_atom": 0.03, "easy_axis": "c", "direction_is_clear_of_the_k_point_error": true, "anisotropy_field_T": 0.69, "magnetic_hardness_parameter": 0.66, "bound_on_the_energy_product_kJ_per_m3": 128, "spin_magnetisation_T": 0.8, "orbital_moments_μB": {"spins along c": {"Cr1": 0.013}, "spins along a": {"Cr1": 0.011}}}, "structure": {"cell": {"a": 7.185, "c": 4.902}, "sites": [["Cr", "4d", "1/3", "2/3", 0], ["Cr", "6g", 0.2444, 0, 0.25], ["Ge", "6g", 0.6023, 0, 0.25], ["B", "2b", 0, 0, 0]], "relaxed_in": "r²SCAN", "starting_structure": "a calculated one from the Open Quantum Materials Database"}, "ground_state": {"method": "r²SCAN", "program": "dft", "energy_above_hull_meV_per_atom": 99, "magnetic_order": "ferromagnetic"}, "notes_on_the_results": {"notes": ["Spin–orbit coupling is added to the collinear state by second variation. In r²SCAN the spin moments within atomic spheres are Cr1 0.64, Cr2 2.03, Ge −0.11, B −0.21 μB.", "The easy axis is c. Spins at right angles to it, along a, cost 0.0301 meV per magnetic atom more, so K = 0.220 MJ/m³, to within about 0.017 from the k-points and how they are summed.", "In meV per magnetic atom, the energy along a less that along c is made of +0.0205 from spin–orbit coupling in second variation with smearing, +0.0046 from removing the smearing and +0.0050 from the dipolar fields between the atoms (without a sample's shape). Half the change in each element's spin–orbit energy is Cr +0.0239, Ge −0.0041, B +0.0000. That splits what two elements cause together equally between them, and would add up to the first part if second order were exact.", "Orbital moments are means over a site's atoms, projected on orthogonalised (Löwdin) atomic orbitals, in second variation, and positive where parallel to the atom's spin.", "The dipolar part is summed over the spin density of the run without spin–orbit coupling. It leaves out each atom's field on itself, taking an atom to be all the points that lie nearest to it. With touching spheres as the atoms, it would be +0.0055 meV per magnetic atom, in place of +0.0050.", "In its projected form, r²SCAN sees the spin density only along the direction that is being tested, so a tilt of the spins away from that direction has no exchange field. Symmetry lets the spins cant when they lie along some of these directions. The projected form leaves out the energy of that canting, which can exceed the whole anisotropy, and reverse its sign.", "The finest k-mesh has 1,728 points. The directions' energies are summed on it by tetrahedra, which have no smearing but converge more slowly with the k-mesh. The density, the spin and orbital moments and the elements' shares have a Gaussian smearing of 0.1 eV. The PAW data and the cutoff, of 528 eV, are the defaults of the DFT code."]}, "run_times": {"this_property": ["r²SCAN single point (18 atoms, 216 k-points, spin-polarised): 92 s on 4 vCPUs (Intel Xeon).", "NumPy and SciPy, dipolar sum over the spin density: 25 s on 4 vCPUs (Intel Xeon).", "r²SCAN single point with force-theorem magnetic anisotropy, continued from the converged state (18 atoms, 216 k-points, 1,728-point k-mesh for the non-self-consistent bands, spin-polarised): 11 min on 4 vCPUs (Intel Xeon).", "Together these used 52 vCPU-minutes."]}}